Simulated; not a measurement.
{"formula": "Cs2NaLaBr6", "space_group": "Fm-3m", "property": "effective masses", "method": {"name": "r²SCAN+rVV10 without spin–orbit coupling or phonons, as the bare bands' conductivity masses, averaged over each edge's carriers at 300 K", "program": "The DFT code and BoltzTraP2 26.3.1"}, "notes": ["The distance to the next band is the least at one k-point, among the states within 0.1 eV of the edge.", "A density-of-states mass gives the effective density of states at 300 K, and can lie under the conductivity mass where a band isn't parabolic.", "Spin–orbit coupling splits a degenerate valence top, and in our tests on nine cubic crystals made the holes' density-of-states mass 1.8 times lighter.", "Values are capped at 50 mₑ. A heavier mass is only rough, and the interpolation's noise can make it far too light.", "The remaining notes are on the crystal's structure and ground state.", "The gap of a halide in r²SCAN+rVV10 is typically 25 to 35% too narrow, by our tests."], "caution": "Some of these results are doubtful; see the notes after them.", "values": {"electron_mass_mₑ": "over 50", "electron_density_of_states_mass_mₑ": 28, "effective_density_of_conduction_states_at_300_K_per_cm3": 3.8e+21, "conduction_bottom_at": "Γ", "distance_to_the_next_conduction_band_eV": 0.07, "hole_mass_mₑ": 1.9, "hole_density_of_states_mass_mₑ": 7.5, "effective_density_of_valence_states_at_300_K_per_cm3": 5.1e+20, "valence_top_at": "Γ", "distance_to_the_next_valence_band_eV": 0.0}, "structure": {"cell": {"a": 11.466}, "sites": [["Cs", "8c", 0.25, 0.25, 0.25], ["Na", "4a", 0, 0, 0], ["La", "4b", 0.5, 0.5, 0.5], ["Br", "24e", 0.2471, 0, 0]], "relaxed_in": "r²SCAN+rVV10", "starting_structure": "a calculated one from the Materials Project"}, "ground_state": {"method": "r²SCAN+rVV10", "program": "dft", "energy_above_hull_meV_per_atom": 24, "magnetic_order": "none"}, "notes_on_the_results": {"notes": ["Electrons, whose edge lies at Γ: 440 mₑ in all directions. Their density-of-states mass, with all bands and valleys, is 28.4 mₑ. At the edge's own wavevector, the next band lies 0.10 eV higher. Among the states within 0.1 eV of the edge, that vertical distance falls to about 0.07 eV.", "Three bands meet at the valence top."], "on_the_method": {"known_error": "We have no test on bands as narrow as its electrons', whose masses depend strongly on the functional, and whose real carriers often hop as small polarons, while in our tests the holes' masses of nine semiconductors were 13% off HSE06's."}}, "run_times": {"this_property": ["r²SCAN+rVV10 single point with band energies, 3 runs (10 atoms, 3×3×3 k-mesh): from 7 s (bands at 1 k-point) to 11 s (bands at 25 k-points) on 4 vCPUs (AMD EPYC), summing to 27 s.", "r²SCAN+rVV10 single point with band energies, 4 runs (10 atoms, 3×3×3 k-mesh): from 10 s (bands at 65 k-points) to 29 s (bands at 320 k-points) on 16 vCPUs, summing to 66 s.", "BoltzTraP2, band interpolation and Boltzmann transport (10 atoms, 16 bands, 239 irreducible k-points): 9 s on 4 vCPUs (Intel Xeon).", "Together these used 20 vCPU-minutes."]}}